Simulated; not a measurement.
{"formula": "CaMn6Ge6", "space_group": "Immm", "property": "orbital make-up of the electronic states", "method": {"name": "r²SCAN, with Löwdin's projections of the states", "program": "our DFT code", "known_error": "In our tests on 61 crystals, our DFT code and VASP agreed within 0.05 eV on a centre and 1 point on a share nine times in ten, but another choice of orbitals often changes a share by 10 to 60% of itself, and typically moves a centre by 0.1 eV, or by 0.3 for an early metal's d and 0.7 for a metal's p."}, "notes": ["Our DFT code projects the states on free atoms' orbitals, made orthogonal by Löwdin's method, and our own script averages over energy, so counts and shares are approximate.", "A shell's centre is the mean energy of the middle 80% of its filled states, over all its element's atoms, and its marks are the means around their 10% and 90% points. Its count includes its share of the bonds, so a formally empty shell has one too.", "Energies are from the Fermi level, and states are counted down to −12 eV, or −17 for Ge 4s and Ge 4p. A shell may have gaps between its marks, so its centre is a mean and needn't be a level. Weight in a distant band can pull a mark far out, and the centre too.", "Densities of states are of both spins, and are converged to about 5%, except beside narrow peaks and in dips. Those at the Fermi level are averaged over about 0.1 eV, so beside a steep edge they take in its tail.", "The rest of the states lies in shells that aren't named, such as most elements' outer s, or in no orbital, as between the atoms. Most metals' empty p shells aren't projected on, so their neighbours' counts and shares take in part of that weight.", "The empty d shell of Ca is projected on for the shares, and not for the counts.", "The d shell of Ca is wide enough to take in part of the neighbours' states, so its weight at the Fermi level can be too high.", "The remaining notes are on the crystal's structure and ground state.", "r²SCAN can give a metal moments that are too large, or that the real one lacks, and can choose the wrong order.", "r²SCAN's large moments on Mn made several metals' volumes over 5% too large in our tests."], "caution": "The crystal's structure or ground state is in some doubt; see the notes after the results.", "structure": {"cell": {"a": 5.444, "b": 8.109, "c": 9.323}, "sites": [["Ca", "2a", 0, 0, 0], ["Mn", "4h", 0, 0.2407, 0.5], ["Mn", "8k", 0.25, 0.25, 0.25], ["Ge", "4g", 0, 0.3473, 0], ["Ge", "4i", 0, 0, 0.3271], ["Ge", "4j", 0.5, 0, 0.1619]], "relaxed_in": "r²SCAN", "starting_structure": "a calculated one from the Alexandria database"}, "values": {"filled_shells": {"Mn 3d": {"electrons_per_atom": 5.7, "centre_eV": -2.77, "lower_mark_eV": -4.6, "upper_mark_eV": -0.8}, "Ge 4s": {"electrons_per_atom": 1.5, "centre_eV": -8.97, "lower_mark_eV": -11.2, "upper_mark_eV": -4.4}, "Ge 4p": {"electrons_per_atom": 3.2, "centre_eV": -3.39, "lower_mark_eV": -6.9, "upper_mark_eV": -0.9}}, "states_at_the_fermi_level_per_eV_per_atom": 0.41, "mean_states_per_eV_per_atom_in_ranges_from_the_fermi_level": {"−1.5 to 0 eV": 0.55, "−0.3 to 0 eV": 0.51, "0 to 0.3 eV": 0.37, "0 to 1.5 eV": 0.63}, "shares_at_the_fermi_level_percent": {"Mn 3d": 61, "Ge 4p": 24, "Ca 3d": 5, "Ge 4s": 3, "the rest": 7}, "states_at_the_fermi_level_per_eV_per_atom_of_its_element": {"Ca 3d": 0.26, "Mn 3d": 0.54, "Ge 4s": 0.028, "Ge 4p": 0.22}}, "ground_state": {"method": "r²SCAN", "program": "our DFT code", "energy_above_hull_meV_per_atom": 72, "magnetic_order": "antiferromagnetic"}, "notes_on_the_results": {"notes": ["Within 1.5 eV of the Fermi level the density of states, per eV and atom and averaged over about 0.1 eV, is highest (0.84) at +1.25 eV. Within 1.5 eV of the Fermi level it is lowest (0.36) at +0.15 eV.", "The remaining notes are on the crystal's structure and ground state.", "In its magnetic order, a distortion shifts atoms by up to 0.04 Å, which is averaged out in the structure that is given."]}, "run_times": {"this_property": ["Our DFT code, r²SCAN single point with density of states, 2 runs (26 atoms, 140 k-points, 672-point k-mesh for the density of states, spin-polarised): 3.6 to 7.0 min each on 16 vCPUs.", "Of these, the runs added for the analysis of the shells (methods run: r²SCAN) used 58 vCPU-minutes.", "Of these, the runs added for the analysis of the Fermi level (methods run: r²SCAN) used 1.9 vCPU-hours.", "A calculation may also rest on runs that weren't added for it."]}}